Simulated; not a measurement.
{"formula": "RhTi2S4", "space_group": "C2/m", "property": "Bader charges", "method": {"name": "r²SCAN, with Bader's analysis of the density", "program": "our DFT code", "known_error": "In our tests on over 100 crystals, our DFT code's and VASP's mean charges of an element differed by 0.01 e in the median, and by about 0.3 e at most, in perchlorates, where our DFT code's match a calculation with all the electrons."}, "notes": ["A Bader charge is not an oxidation state: in a salt it's usually smaller, and in an alloy it also counts how the atoms share the space.", "Our own script averages the atoms' charges, and gives any maximum of the density on a bond between two like atoms of a non-metal or metalloid to those atoms.", "Electrons between the atoms, as in an electride, count as an atom's unless the density has a maximum there."], "values": {"mean_charges_e": {"Rh": 0.46, "Ti": 1.71, "S": -0.97}, "mean_basin_volumes_Å3": {"Rh": 14.3, "Ti": 9.1, "S": 20.8}}, "structure": {"cell": {"a": 12.796, "b": 3.426, "c": 5.895, "beta": 116.49}, "sites": [["Rh", "2a", 0, 0, 0], ["Ti", "4i", 0.2575, 0, 0.2672], ["S", "4i", 0.1203, 0, 0.4526], ["S", "4i", 0.3726, 0, 0.0339]], "relaxed_in": "r²SCAN", "starting_structure": "a calculated one from the Alexandria database"}, "ground_state": {"method": "r²SCAN", "program": "our DFT code", "energy_above_hull_meV_per_atom": 13, "magnetic_order": "none"}, "run_times": {"this_property": ["Our DFT code, r²SCAN single point with Bader charges (7 atoms, 972 k-points): 11 s on 16 vCPUs (AMD EPYC)."]}}